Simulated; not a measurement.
{"series": "Fluorite oxides with 2 Lu on cation sites and 1 anion vacancy, in a cell of 32 formula units, as a (111) film at +2% strain", "what_changes": "the host", "about": "These values are gathered from the members' own records, and the series may have further members that aren't given here. A pair of members is compared in the methods that have both. The methods disagree on it if two put it in opposite orders, each by more than any stated margin, and it's otherwise too close to tell if one is within that margin. Signs are counted likewise. A percentage is null where the mean size is within the margin. Agreement between methods doesn't show that they're right.", "quantities": [{"quantity": "the monoclinic (P2₁/c) phase's energy over that of the polar phase in the film's named orientation, in meV per formula unit"}, {"quantity": "the tetragonal (P4₂/nmc) phase's energy over that of the polar phase in the film's named orientation, in meV per formula unit"}, {"quantity": "the best-oriented polar phase's energy over that of the polar phase in the film's named orientation, in meV per formula unit"}, {"quantity": "the polar phase's gap, in eV", "methods_and_checks": ["DFT, from structures that the learned potential PET-MAD proposed. Each semilocal functional has its own relaxations, and any other method is a single point on those of r²SCAN+rVV10. A film is a bulk cell, strained from its own composition's stress-free polar phase. The gap counts a defect's level. The nearest checks against measurements follow. The HSE06 gap, against a film of Hf0.5Zr0.5O2: 6% too high on 1 value (mark 10%). This met our marks."], "members": [{"member": "Hf0.5Zr0.5O2", "r²SCAN+rVV10": 3.84, "r²SCAN": 3.92, "PBEsol": 3.45, "LDA": 3.42, "HSE06": 4.97}, {"member": "HfO2", "r²SCAN+rVV10": 3.9, "r²SCAN": 3.99, "PBEsol": 3.51, "LDA": 3.46, "HSE06": 5.05}, {"member": "ZrO2", "r²SCAN+rVV10": 3.81, "r²SCAN": 3.88, "PBEsol": 3.42, "LDA": 3.4, "HSE06": 4.94}], "agreement": {"margin": 0.03, "all methods": {"on_each_member's_sign": {"agree": 3, "disagree": 0}, "on_each_pair's_order": {"agree": 2, "disagree": 0, "too_close_to_tell": 1}}, "r²SCAN against r²SCAN+rVV10": {"on_each_member's_sign": {"agree": 3, "disagree": 0}, "on_each_pair's_order": {"agree": 2, "disagree": 0, "too_close_to_tell": 1}, "mean_difference": 0.08, "mean_absolute_difference_as_percent_of_the_mean_size": 2.1, "mean_absolute_difference_in_changes_between_members_as_percent_of_their_mean_size": 22.2}, "PBEsol against r²SCAN+rVV10": {"on_each_member's_sign": {"agree": 3, "disagree": 0}, "on_each_pair's_order": {"agree": 2, "disagree": 0, "too_close_to_tell": 1}, "mean_difference": -0.39, "mean_absolute_difference_as_percent_of_the_mean_size": 10.1, "mean_absolute_difference_in_changes_between_members_as_percent_of_their_mean_size": 0.0}, "LDA against r²SCAN+rVV10": {"on_each_member's_sign": {"agree": 3, "disagree": 0}, "on_each_pair's_order": {"agree": 2, "disagree": 0, "too_close_to_tell": 1}, "mean_difference": -0.423, "mean_absolute_difference_as_percent_of_the_mean_size": 11.0, "mean_absolute_difference_in_changes_between_members_as_percent_of_their_mean_size": 33.3}, "HSE06 against r²SCAN+rVV10": {"on_each_member's_sign": {"agree": 3, "disagree": 0}, "on_each_pair's_order": {"agree": 2, "disagree": 0, "too_close_to_tell": 1}, "mean_difference": 1.14, "mean_absolute_difference_as_percent_of_the_mean_size": 29.5, "mean_absolute_difference_in_changes_between_members_as_percent_of_their_mean_size": 22.2}}}, {"quantity": "the barrier to uniform reversal by the tetragonal structure, in meV per formula unit"}, {"quantity": "the barrier to uniform reversal across the cation planes, in meV per formula unit"}, {"quantity": "the barrier on the lowest free path found, in meV per formula unit"}, {"quantity": "the polarisation that reverses by the tetragonal structure, in μC/cm²", "methods_and_checks": ["DFT, from structures that the learned potential PET-MAD proposed. Each semilocal functional has its own relaxations, and any other method is a single point on those of r²SCAN+rVV10. A film is a bulk cell, strained from its own composition's stress-free polar phase. The nearest checks against measurements follow, for r²SCAN+rVV10. The polarisation by the tetragonal route, against spontaneous ones inferred from Y-doped HfO2 films: 12% off on 3 values (mark 20%). This met our marks. That polarisation, against √3 times the remanent one of (111) HfO2 films with Ce, Y or Zr: 2.1 times as large on 5 values (mark 20%); the changes are 46% off; 2 of 2 go the right way. This missed our marks. A remanent value counts only the part of a film that is polar and switches."], "members": [{"member": "Hf0.5Zr0.5O2", "r²SCAN+rVV10": 44.0, "r²SCAN": 41.8, "PBEsol": 44.8, "LDA": 47.0}, {"member": "HfO2", "r²SCAN+rVV10": 44.5, "r²SCAN": 42.3, "PBEsol": 45.0, "LDA": 47.8}, {"member": "ZrO2", "r²SCAN+rVV10": 42.8, "r²SCAN": 40.6, "PBEsol": 43.8, "LDA": 45.9}], "agreement": {"all methods": {"on_each_member's_sign": {"agree": 3, "disagree": 0}, "on_each_pair's_order": {"agree": 2, "disagree": 0, "too_close_to_tell": 1}}, "r²SCAN against r²SCAN+rVV10": {"on_each_member's_sign": {"agree": 3, "disagree": 0}, "on_each_pair's_order": {"agree": 3, "disagree": 0}, "mean_difference": -2.2, "mean_absolute_difference_as_percent_of_the_mean_size": 5.0, "mean_absolute_difference_in_changes_between_members_as_percent_of_their_mean_size": 0.0}, "PBEsol against r²SCAN+rVV10": {"on_each_member's_sign": {"agree": 3, "disagree": 0}, "on_each_pair's_order": {"agree": 2, "disagree": 0, "too_close_to_tell": 1}, "mean_difference": 0.767, "mean_absolute_difference_as_percent_of_the_mean_size": 1.8, "mean_absolute_difference_in_changes_between_members_as_percent_of_their_mean_size": 29.4}, "LDA against r²SCAN+rVV10": {"on_each_member's_sign": {"agree": 3, "disagree": 0}, "on_each_pair's_order": {"agree": 3, "disagree": 0}, "mean_difference": 3.13, "mean_absolute_difference_as_percent_of_the_mean_size": 7.2, "mean_absolute_difference_in_changes_between_members_as_percent_of_their_mean_size": 17.6}}}, {"quantity": "the polarisation that reverses across the cation planes, in μC/cm²", "methods_and_checks": ["DFT, from structures that the learned potential PET-MAD proposed. Each semilocal functional has its own relaxations, and any other method is a single point on those of r²SCAN+rVV10. A film is a bulk cell, strained from its own composition's stress-free polar phase. The nearest checks against measurements follow, for r²SCAN+rVV10. The polarisation by the tetragonal route, against spontaneous ones inferred from Y-doped HfO2 films: 12% off on 3 values (mark 20%). This met our marks. That polarisation, against √3 times the remanent one of (111) HfO2 films with Ce, Y or Zr: 2.1 times as large on 5 values (mark 20%); the changes are 46% off; 2 of 2 go the right way. This missed our marks. A remanent value counts only the part of a film that is polar and switches."], "members": [{"member": "Hf0.5Zr0.5O2", "r²SCAN+rVV10": 69.6, "r²SCAN": 71.2, "PBEsol": 69.4, "LDA": 69.2}, {"member": "HfO2", "r²SCAN+rVV10": 70.3, "r²SCAN": 71.7, "PBEsol": 69.9, "LDA": 69.4}, {"member": "ZrO2", "r²SCAN+rVV10": 70.2, "r²SCAN": 71.8, "PBEsol": 69.9, "LDA": 69.8}], "agreement": {"all methods": {"on_each_member's_sign": {"agree": 3, "disagree": 0}, "on_each_pair's_order": {"agree": 1, "disagree": 0, "too_close_to_tell": 2}}, "r²SCAN against r²SCAN+rVV10": {"on_each_member's_sign": {"agree": 3, "disagree": 0}, "on_each_pair's_order": {"agree": 2, "disagree": 0, "too_close_to_tell": 1}, "mean_difference": 1.53, "mean_absolute_difference_as_percent_of_the_mean_size": 2.2, "mean_absolute_difference_in_changes_between_members_as_percent_of_their_mean_size": 28.6}, "PBEsol against r²SCAN+rVV10": {"on_each_member's_sign": {"agree": 3, "disagree": 0}, "on_each_pair's_order": {"agree": 2, "disagree": 0, "too_close_to_tell": 1}, "mean_absolute_difference_as_percent_of_the_mean_size": 0.4, "mean_absolute_difference_in_changes_between_members_as_percent_of_their_mean_size": 28.6}, "LDA against r²SCAN+rVV10": {"on_each_member's_sign": {"agree": 3, "disagree": 0}, "on_each_pair's_order": {"agree": 1, "disagree": 0, "too_close_to_tell": 2}, "mean_difference": -0.567, "mean_absolute_difference_as_percent_of_the_mean_size": 0.8, "mean_absolute_difference_in_changes_between_members_as_percent_of_their_mean_size": 71.4}}}]}